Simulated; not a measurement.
{"formula": "PtGeS4", "space_group": "C2/m", "property": "lattice thermal conductivity", "of": {"temperature_K": 300}, "method": {"name": "the phonons' Boltzmann equation with three-phonon, four-phonon and isotope scattering, and wave-like tunnelling between branches, on forces from r²SCAN+rVV10", "program": "The DFT code, phono3py 4.13 and FourPhonon 1.3, with our own scripts for the force constants", "known_error": "In our test of r²SCAN+rVV10 near 300 K on 14 crystals of layers or chains, and none of molecules, it was typically a factor of 1.4 from the measured value, and mostly too high."}, "notes": ["The conductivity is a mean over directions, for the perfect lattice as it is at 0 K, whether or not that survives to this temperature.", "The force constants were fitted to the forces in 244 randomly displaced supercells, with Born charges found by perturbation theory with r²SCAN.", "Across weak bonds the value is the least sure: in three layered crystals, other random supercells moved it by 11 to 24%, and the ratio of the best direction to the worst by up to 37%.", "The strongest bonds set the cubic forces' share, which says little of a loosely held atom.", "The carriers' medians are weighted by the heat that each mode carries, and that of the free path needn't be the product of the other two. These medians follow whichever modes still carry the heat, so more scattering can raise them.", "The carriers' speed along a direction is only its part that way, and the figures that name no direction are of the mean.", "Branches are counted from the lowest at each wavevector.", "The phonons' mesh has 2,090 wavevectors, and a listed mode's share of the heat is that of all its equivalent wavevectors together. The modes nearest Γ also stand for the longer waves that the mesh misses, so their shares, and those of the lowest frequencies, depend on the mesh.", "The grains' walls are taken to scatter every phonon. The values by axis within one grain include tunnelling.", "The crystal is taken as perfectly ordered, and any mixing of its elements on one kind of site, as in a solid solution, would usually lower the conductivity, and greatly if their masses differ widely.", "An element's sites are numbered in the order in which the structure lists them.", "Wavevectors q are in the reciprocal axes of the conventional cell.", "The values leave out spin–orbit coupling.", "The remaining notes are on the crystal's structure and ground state.", "The gap in r²SCAN+rVV10 is typically 20 to 30% too narrow, by our tests."], "values": {"conductivity_W_per_m_K": 23, "conductivity_by_axis_W_per_m_K": {"a": 3.7, "b": 34, "c": 32}, "principal_conductivities_W_per_m_K": [2.7, 32, 34], "isotopically_pure_conductivity_W_per_m_K": 24, "conductivity_in_100_nm_grains_W_per_m_K": 11, "conductivity_by_axis_within_one_100_nm_grain_W_per_m_K": {"a": 1.4, "b": 18, "c": 15}, "frequency_below_which_heat_is_carried_in_100_nm_grains_cm-1": {"50%": 86, "90%": 165}, "percent_of_heat_by_the_lowest_three_branches_in_100_nm_grains": 73, "lattice_thermal_diffusivity_mm2_per_s": 12, "isochoric_heat_capacity_MJ_per_m3_K": 1.87, "heat_carriers": {"median_free_path_nm": 92, "median_speed_km_per_s": 3.2, "median_lifetime_ps": 25, "percent_of_heat_capacity_that_carries_half_the_heat": 2.3}, "heat_carriers_along_the_best_direction": {"median_speed_km_per_s": 2.9, "median_lifetime_ps": 20, "percent_of_heat_capacity_that_carries_half_the_heat": 1.7}, "heat_carriers_along_the_worst_direction": {"median_speed_km_per_s": 1.5, "median_lifetime_ps": 100, "percent_of_heat_capacity_that_carries_half_the_heat": 0.11}, "frequency_below_which_heat_is_carried_cm-1": {"50%": 64, "90%": 139}, "percent_of_heat_by_frequency_cm-1": {"0 to 40": 27, "40 to 60": 18, "60 to 80": 17, "80 to 100": 14, "100 to 120": 9, "120 to 140": 6, "140 to 160": 3, "160 to 180": 2, "over 180": 4}, "percent_of_heat_by_branch": {"1": 19, "2": 24, "3": 40, "4": 9, "5": 4, "6": 1, "7 to 18": 3}, "modes_that_carry_the_most_heat": [{"branch": 3, "at": "q = (1/5, 1/19, 0)", "equivalent_wavevectors": 4, "frequency_cm-1": 30, "speed_km_per_s": 5.2, "lifetime_ps": 180, "percent_of_heat": 2.6}, {"branch": 3, "at": "q = (0, 0, 1/11)", "equivalent_wavevectors": 2, "frequency_cm-1": 30, "speed_km_per_s": 5.9, "lifetime_ps": 220, "percent_of_heat": 2.1}, {"branch": 3, "at": "q = (0, 1/19, 0)", "equivalent_wavevectors": 2, "frequency_cm-1": 28, "speed_km_per_s": 5.6, "lifetime_ps": 230, "percent_of_heat": 2.0}, {"branch": 3, "at": "q = (1/5, 0, −1/11)", "equivalent_wavevectors": 2, "frequency_cm-1": 31, "speed_km_per_s": 5.7, "lifetime_ps": 180, "percent_of_heat": 1.7}, {"branch": 3, "at": "q = (1/5, 0, 1/11)", "equivalent_wavevectors": 2, "frequency_cm-1": 32, "speed_km_per_s": 5.4, "lifetime_ps": 150, "percent_of_heat": 1.1}, {"branch": 3, "at": "q = (0, 1/19, 1/11)", "equivalent_wavevectors": 4, "frequency_cm-1": 42, "speed_km_per_s": 5.7, "lifetime_ps": 65, "percent_of_heat": 1.0}, {"branch": 2, "at": "q = (0, 1/19, 1/11)", "equivalent_wavevectors": 4, "frequency_cm-1": 26, "speed_km_per_s": 3.5, "lifetime_ps": 160, "percent_of_heat": 1.0}, {"branch": 3, "at": "q = (1/5, 1/19, −1/11)", "equivalent_wavevectors": 4, "frequency_cm-1": 42, "speed_km_per_s": 5.5, "lifetime_ps": 58, "percent_of_heat": 0.9}], "heat_capacity_weighted_anharmonic_linewidth_percent_of_frequency": 0.72, "cubic_forces_at_classical_thermal_displacements_percent_of_harmonic": 13, "four_phonon_percent_of_heat_carrying_phonons_scattering": 3, "tunnelling_percent_of_conductivity": 0}, "structure": {"cell": {"a": 11.443, "b": 3.477, "c": 5.988, "beta": 100.33}, "sites": [["Pt", "2a", 0, 0, 0], ["Ge", "2d", 0, 0.5, 0.5], ["S", "4i", 0.1191, 0, 0.3687], ["S", "4i", 0.3859, 0, 0.1257]], "relaxed_in": "r²SCAN+rVV10", "starting_structure": "a calculated one from the Alexandria database"}, "ground_state": {"method": "r²SCAN+rVV10", "program": "dft", "energy_above_hull_meV_per_atom": 12, "magnetic_order": "none"}, "notes_on_the_results": {"notes": ["The direction of the lowest principal value lies along the normal to b and c.", "The conductivity would be 4% higher without four-phonon scattering, and 9% lower in the relaxation-time approximation.", "Our own correction for the longest sound waves, which phono3py's mesh samples poorly, gives 7% of the conductivity.", "By the fitted force constants, the lowest optical mode at Γ is 131 cm⁻¹, with 56% of its kinetic energy on Ge, 27% on Pt and 17% on S (11% on S1); and the lowest mode of the waves that double the cell, at the zone-boundary point q = (1, 0, 0), is 28 cm⁻¹, moving the atoms mostly along b, with 50% of its kinetic energy on Pt, 31% on S (16% on S2 and 15% on S1) and 19% on Ge. Under 40 cm⁻¹ the fit can be off by tens of cm⁻¹, and can hide a weak instability. A mode can be low because its atoms are heavy, so these shares needn't show which atom is held most loosely.", "A separate calculation of its harmonic spectrum, by frozen waves, found no imaginary mode at its own wavevectors."]}, "run_times": {"this_property": ["Drawing of randomly displaced supercells: 2 s on 4 vCPUs (Intel Xeon).", "r²SCAN+rVV10 single point, 126 runs: from 9 s (18 atoms, 15 k-points) to 22 s (30 atoms, 10 k-points) on 4 vCPUs (AMD EPYC), summing to 30 min.", "r²SCAN+rVV10 single point, 122 runs: from 5 s (24 atoms, 18 k-points) to 13 s (30 atoms, 32 k-points) on 16 vCPUs (AMD EPYC), summing to 17 min.", "r²SCAN DFPT permittivity and Born charges with their ground state (6 atoms, 128 k-points, further k-points of its own for the field's response): 17 s on 16 vCPUs (AMD EPYC).", "phono3py and FourPhonon, phonon Boltzmann transport with three-phonon scattering and randomly sampled four-phonon processes, after a fit of force constants to given forces (6 atoms, 2,090 three-phonon q-points): 7.8 min on 16 vCPUs (AMD EPYC).", "Together these used 8.6 vCPU-hours."]}}